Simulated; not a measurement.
{"conductor": "TaN (rock salt)", "space_group": "Fm-3m (225)", "shape": "a free-standing (100) film", "atoms_in_the_bare_cut's_repeat": "Ta4N4", "nominal_thickness_nm_at_r²SCAN's_lattice": 0.88, "series": ["The (100) films of TaN (rock salt)"], "about": "The ballistic conductance counts the channels that are open along the current, with the atoms at rest. It's the most that this perfect periodic structure could pass, with ideal contacts, and isn't a resistivity: a real line conducts far less once it's longer than a mean free path, and roughness can scatter its surface's states most.", "method": "Plane-wave PAW DFT in VASP, in r²SCAN, PBEsol, RPBE and PBEsol+SOC, at 450 eV, with the datasets N and Ta_pv, about 15 Å of vacuum and no dipole correction. The structure is r²SCAN's, and in PBEsol and RPBE it's scaled evenly to that method's own bulk volume, without being relaxed again. PBEsol+SOC adds spin–orbit coupling to PBEsol's converged potential, without further self-consistency. The self-consistent run, which gives the work function, has a Gaussian smearing of 0.06 eV, and k-points that span 60 Å or more. In its fixed potential we took the bands and their slopes at 378 k-points in r²SCAN, on a mesh that is 2 times as fine near the Fermi level. Our own script then continued each level linearly across its cell of that mesh, found the chemical potential at 300 K, and averaged the number of open channels over the electrons' energies. The bulk's values are calculated likewise, along the same direction. The nominal thickness is that of a layer that holds the conductor's atoms at the bulk's mean volume for an atom. The excess energy is at 0 K, over as much of the bulk crystal as its atoms make. 1 fΩ m² is 10⁻¹⁵ Ω m², and one quantum is 77.5 µS.", "structure_found_by": "It's a flat cut through the crystal. It keeps r²SCAN's bulk lattice along its plane, in the shortest repeat. PBEsol relaxed all its atoms, both as cut and from a shaken start with no symmetry. The shaken one ended no lower, to within 5 meV, so r²SCAN then relaxed the other. Longer repeats and other packings weren't searched, so it needn't be the lowest form, and a real film might reconstruct or break up. r²SCAN's relaxation has 0.1 eV of smearing, and k-points that span 40 Å or more. With those it also tried a start with parallel moments and one with mixed signs. No moment of 0.1 μB stayed that lowers the cell by 3 meV, so the final runs start with no spin.", "tests": "Our sums gave free electrons' exact conductance within 1% in one, two and three dimensions, but they can miscount at a node or a small gap, usually upwards, unless the mesh there is very fine. Several metals' bulk conductances are within about 1% of those that a second code, our DFT code, gave by another method, and CoSi's and CuAl2's within 3%. A finer mesh moved most tested bulks' by at most about 1%. In seven films, of Cu, Ru, Mo, NiAl, MoP, CoSi and NbAs, a cutoff of 600 eV, 5 Å more vacuum, denser k-points or a finer mesh for the bands moved r²SCAN's conductance by at most 1.1%, its excess energy by 0.4% and its work function by 0.03 eV (0.7%). ", "lab_check": "The conductance hasn't been checked against measurements. The work functions missed our check, on 24 clean faces of ten elements, in films of 1.5 nm or more, against Derry, Kern and Worth's recommended values (as arXiv:1902.07811 quotes them). On average r²SCAN's were 0.28 eV (5.9%) off, PBEsol's 0.20 eV (4.2%) and RPBE's 0.41 eV (8.7%), mostly too low, where our mark was 5%. Their changes between faces were 38 to 43% off, against a mark of 35%, though about 89% had the right sign.", "doubts": ["Some of these results are doubtful; see the notes after them."], "results": {"r²SCAN": {"ballistic_conductance_along": {"[011]": {"in_quanta_of_2e2_over_h_per_nm_of_width": 16.9, "per_area_of_the_cross_section_per_fOhm_m2": 1.49, "the_bulk's_per_fOhm_m2": 1.65, "over_the_bulk's": 0.906, "quanta_with_the_chemical_potential_shifted_by_eV": {"-0.2": 16.5, "-0.1": 16.7, "+0.1": 17.0, "+0.2": 17.0}, "conductivity_over_the_bulk's_if_all_states_had_one_lifetime": 0.804}, "[001]": {"in_quanta_of_2e2_over_h_per_nm_of_width": 14.4, "per_area_of_the_cross_section_per_fOhm_m2": 1.27, "the_bulk's_per_fOhm_m2": 1.49, "over_the_bulk's": 0.856, "quanta_with_the_chemical_potential_shifted_by_eV": {"-0.2": 14.2, "-0.1": 14.3, "+0.1": 14.4, "+0.2": 14.4}, "conductivity_over_the_bulk's_if_all_states_had_one_lifetime": 0.804}}, "density_of_states_at_the_chemical_potential_per_eV_and_atom_of_the_conductor": 0.37, "the_bulk's_density_of_states": 0.388, "work_function_eV": 2.94, "excess_energy_eV_per_atom": 0.127, "excess_energy_per_nominal_surface_J_m2": 0.84}, "PBEsol": {"lengths_scaled_by": 0.9947, "ballistic_conductance_along": {"[011]": {"in_quanta_of_2e2_over_h_per_nm_of_width": 17.1, "per_area_of_the_cross_section_per_fOhm_m2": 1.51, "the_bulk's_per_fOhm_m2": 1.67, "over_the_bulk's": 0.906, "quanta_with_the_chemical_potential_shifted_by_eV": {"-0.2": 16.8, "-0.1": 16.9, "+0.1": 17.2, "+0.2": 17.6}, "conductivity_over_the_bulk's_if_all_states_had_one_lifetime": 0.795}, "[001]": {"in_quanta_of_2e2_over_h_per_nm_of_width": 14.5, "per_area_of_the_cross_section_per_fOhm_m2": 1.29, "the_bulk's_per_fOhm_m2": 1.5, "over_the_bulk's": 0.858, "quanta_with_the_chemical_potential_shifted_by_eV": {"-0.2": 14.3, "-0.1": 14.4, "+0.1": 14.7, "+0.2": 15.1}, "conductivity_over_the_bulk's_if_all_states_had_one_lifetime": 0.795}}, "density_of_states_at_the_chemical_potential_per_eV_and_atom_of_the_conductor": 0.403, "the_bulk's_density_of_states": 0.391, "work_function_eV": 3.15, "excess_energy_eV_per_atom": 0.175, "excess_energy_per_nominal_surface_J_m2": 1.17}, "RPBE": {"lengths_scaled_by": 1.0086, "ballistic_conductance_along": {"[011]": {"in_quanta_of_2e2_over_h_per_nm_of_width": 16.9, "per_area_of_the_cross_section_per_fOhm_m2": 1.48, "the_bulk's_per_fOhm_m2": 1.62, "over_the_bulk's": 0.914, "quanta_with_the_chemical_potential_shifted_by_eV": {"-0.2": 16.5, "-0.1": 16.7, "+0.1": 17.3, "+0.2": 17.6}, "conductivity_over_the_bulk's_if_all_states_had_one_lifetime": 0.807}, "[001]": {"in_quanta_of_2e2_over_h_per_nm_of_width": 14.4, "per_area_of_the_cross_section_per_fOhm_m2": 1.26, "the_bulk's_per_fOhm_m2": 1.45, "over_the_bulk's": 0.866, "quanta_with_the_chemical_potential_shifted_by_eV": {"-0.2": 14.1, "-0.1": 14.3, "+0.1": 14.7, "+0.2": 15.0}, "conductivity_over_the_bulk's_if_all_states_had_one_lifetime": 0.807}}, "density_of_states_at_the_chemical_potential_per_eV_and_atom_of_the_conductor": 0.42, "the_bulk's_density_of_states": 0.413, "work_function_eV": 2.89, "excess_energy_eV_per_atom": 0.096, "excess_energy_per_nominal_surface_J_m2": 0.62}, "PBEsol+SOC": {"lengths_scaled_by": 0.9947, "ballistic_conductance_along": {"[011]": {"in_quanta_of_2e2_over_h_per_nm_of_width": 16.4, "per_area_of_the_cross_section_per_fOhm_m2": 1.46, "the_bulk's_per_fOhm_m2": 1.58, "over_the_bulk's": 0.924, "quanta_with_the_chemical_potential_shifted_by_eV": {"-0.2": 15.8, "-0.1": 15.9, "+0.1": 16.7, "+0.2": 16.9}, "conductivity_over_the_bulk's_if_all_states_had_one_lifetime": 0.838}, "[001]": {"in_quanta_of_2e2_over_h_per_nm_of_width": 14.2, "per_area_of_the_cross_section_per_fOhm_m2": 1.26, "the_bulk's_per_fOhm_m2": 1.41, "over_the_bulk's": 0.891, "quanta_with_the_chemical_potential_shifted_by_eV": {"-0.2": 13.7, "-0.1": 13.7, "+0.1": 14.4, "+0.2": 14.5}, "conductivity_over_the_bulk's_if_all_states_had_one_lifetime": 0.838}}, "density_of_states_at_the_chemical_potential_per_eV_and_atom_of_the_conductor": 0.447, "the_bulk's_density_of_states": 0.39}}, "agreement_on_the_conductance_per_area": {"[011]": {"range_across_methods_as_percent_of_their_mean": 4, "it_is": "below the bulk's in every method"}, "[001]": {"range_across_methods_as_percent_of_their_mean": 2, "it_is": "below the bulk's in every method"}}, "inside_the_film": {"about": "In r²SCAN. The shares of the conductance along [011] weigh each state by its projections on the atoms' spheres, which favour d orbitals.", "layers": 4, "spacings_of_the_top_layers_in_the_bulk_and_here_A": [[2.2, 2.225], [2.2, 2.284], [2.2, 2.225]], "percent_of_the_conductance_by_layer_from_the_top": [["TaN", 23.9], ["TaN", 26.1], ["TaN", 26.1], ["TaN", 23.9]]}, "structure_in_r²SCAN": {"repeat_A": [[3.111, 0.0, 0.0], [0.0, 3.111, 0.0]], "currents'_directions": {"[011]": [1.0, 0.0, 0.0], "[001]": [0.707, 0.707, 0.0]}, "atoms_A": [["N", 0.0, 0.0, 7.235], ["Ta", 1.556, 1.556, 7.63], ["N", 1.556, 1.556, 9.783], ["Ta", 0.0, 0.0, 9.533], ["N", 0.0, 0.0, 11.817], ["Ta", 1.556, 1.556, 12.067], ["N", 1.556, 1.556, 14.365], ["Ta", 0.0, 0.0, 13.97]]}, "notes_on_the_results": {"doubts": ["In this crystal's thicker (100) films even the interior relaxes away from rock salt, by about 0.2 Å, to below the ideal crystal that is our reference. So on the whole the excess energy for each area keeps falling with thickness (in r²SCAN from 1.03 J/m² at 0.44 nm to −0.61 at 3.08 nm), and isn't a surface energy. Nor is the conductance over the bulk's only an effect of size."]}, "run_times": ["r²SCAN relaxation of a bulk crystal, in VASP, 2 runs (2 atoms): 19 to 34 s each on 16 vCPUs (AMD EPYC, Intel Xeon).", "r²SCAN bands of a bulk crystal, in VASP (2 atoms): 285 s on 16 vCPUs (Intel Xeon).", "PBEsol relaxation of a bulk crystal, in VASP, 2 runs (2 atoms): 20 to 42 s each on 16 vCPUs (AMD EPYC, Intel Xeon).", "PBEsol bands of a bulk crystal, in VASP (2 atoms): 101 s on 16 vCPUs (Intel Xeon).", "RPBE relaxation of a bulk crystal, in VASP, 2 runs (2 atoms): 15 to 23 s each on 16 vCPUs (AMD EPYC).", "RPBE bands of a bulk crystal, in VASP (2 atoms): 81 s on 16 vCPUs (AMD EPYC).", "PBEsol bands with spin–orbit coupling of a bulk crystal, in VASP (2 atoms): 402 s on 16 vCPUs (Intel Xeon).", "PBEsol relaxation of a film, in VASP, 2 runs (8 atoms): 116 to 316 s each on 16 vCPUs (AMD EPYC).", "r²SCAN relaxation of a film, in VASP (8 atoms): 305 s on 16 vCPUs (Intel Xeon).", "r²SCAN single point of a film, in VASP, 2 runs (8 atoms): 249 to 354 s each on 16 vCPUs (AMD EPYC).", "r²SCAN bands of a film, in VASP (8 atoms): 1,155 s on 16 vCPUs (AMD EPYC).", "r²SCAN single point of a bulk crystal, in VASP (2 atoms): 69 s on 16 vCPUs (AMD EPYC).", "PBEsol bands of a film, in VASP (8 atoms): 376 s on 16 vCPUs (AMD EPYC).", "PBEsol single point of a bulk crystal, in VASP (2 atoms): 17 s on 16 vCPUs (Intel Xeon).", "RPBE bands of a film, in VASP (8 atoms): 414 s on 16 vCPUs (Intel Xeon).", "RPBE single point of a bulk crystal, in VASP (2 atoms): 24 s on 16 vCPUs (Intel Xeon).", "PBEsol bands with spin–orbit coupling of a film, in VASP (8 atoms): 1,923 s on 16 vCPUs (Intel Xeon)."]}